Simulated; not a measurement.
{"formula": "Rb2YAcO4", "space_group": "P2/m", "property": "band gap", "method": {"name": "HSE06, without phonons or spin–orbit coupling, but for the values that name the coupling", "program": "dft", "known_error": "In our tests on crystals other than halides to which it gave 4 to 6 eV, HSE06 missed 14 measured band gaps by 0.4 eV on average, nearly always too narrow, and 28 edges of absorption by as much, either way."}, "notes": ["The change that spin–orbit coupling makes to the gap is from HSE06 made self-consistent with it.", "Coordinates of k are in the reciprocal axes of the conventional cell."], "values": {"band_gap_eV": 4.15, "gap_type": "indirect", "valence_top_at": "zone-boundary point k = (0.5, 0.5, −0.5)", "conduction_bottom_at": "Γ", "least_direct_gap_eV": 4.25, "least_direct_gap_at": "zone-boundary point k = (0.5, 0.5, −0.5)", "band_gap_with_spin_orbit_eV": 3.94, "least_direct_gap_with_spin_orbit_eV": 4.04}, "structure": {"cell": {"a": 6.392, "b": 3.671, "c": 6.885, "beta": 108}, "sites": [["Rb", "1a", 0, 0, 0], ["Rb", "1e", 0.5, 0.5, 0], ["Y", "1f", 0, 0.5, 0.5], ["Ac", "1g", 0.5, 0, 0.5], ["O", "2m", 0.21, 0, 0.6791], ["O", "2n", 0.249, 0.5, 0.3174]], "relaxed_in": "r²SCAN", "starting_structure": "a calculated one from the Alexandria database"}, "ground_state": {"method": "r²SCAN", "program": "dft", "energy_above_hull_meV_per_atom": 40, "band_gap_eV": 3.26, "band_gap_with_spin_orbit_eV": 3.08, "magnetic_order": "none"}, "run_times": {"this_property": ["HSE06 single point with band energies, 2 runs (8 atoms, 45 k-points): 11 s (bands at 1 k-point) and 13 s (bands at 6 k-points) on 16 vCPUs (Intel Xeon).", "HSE06+SOC single point with band energies (8 atoms, 45 k-points, bands at 1 k-point): 3.2 min on 32 vCPUs (Intel Xeon).", "Together these used 1.8 vCPU-hours."]}}